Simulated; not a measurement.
{"formula": "MgCoGaO4", "space_group": "P4_122", "property": "band gap", "method": {"name": "HSE06, without phonons or spin–orbit coupling, but for the values that name the coupling", "program": "dft", "known_error": "In our tests on eight compounds of Cr, Fe, Co or Ni without moments, HSE06's gap was always wider than the measured one, by 0.5 to 2.3 eV, about as much as it lay above plain r²SCAN's."}, "notes": ["If this gap lies between the filled and the empty d levels of Co, HSE06 may overstate it, since in pyrite it sets such levels over 1 eV farther apart than GW does (Zhang and Jiang, 2021, Front. Chem. 9, 747972).", "HSE06's band edges were sought on its k-mesh, at points where the ground state's bands lie at or near their edges, and where its own levels pointed to a narrower gap. So a place that symmetry doesn't fix is usually taken from those bands, and is only rough.", "Coordinates of k are in the reciprocal axes of the conventional cell."], "values": {"band_gap_eV": 4.09, "gap_type": "indirect", "valence_top_at": "A", "conduction_bottom_at": "M", "least_direct_gap_eV": 4.13, "least_direct_gap_at": "near k = (0.5, 0.5, 0.37)", "band_gap_with_spin_orbit_eV": 4.08}, "structure": {"cell": {"a": 5.767, "c": 8.107}, "sites": [["Mg", "4a", 0, 0.2508, 0], ["Co", "4b", 0.5, 0.252, 0], ["Ga", "4c", 0.2534, 0.2534, 0.375], ["O", "8d", 0.017, 0.2628, 0.7485], ["O", "8d", 0.2628, 0.4863, 0.9863]], "relaxed_in": "r²SCAN+U (U = 2.3 eV on Co)", "starting_structure": "a calculated one from the Open Quantum Materials Database"}, "ground_state": {"method": "r²SCAN+U", "program": "dft", "energy_above_hull_meV_per_atom": 0, "band_gap_eV": 2.75, "magnetic_order": "none"}, "notes_on_the_results": {"notes": ["The gap with spin–orbit coupling is HSE06's, less the 0.01 eV that the coupling takes from the gap in r²SCAN on this structure."]}, "run_times": {"this_property": ["HSE06 single point with band energies (28 atoms, 32 k-points, bands at 3 k-points): 35 s on 16 vCPUs (Intel Xeon).", "r²SCAN single point, 2 runs (28 atoms): 18 s (36 k-points) and 46 s (150 k-points) on 4 vCPUs (Intel Xeon).", "r²SCAN single point with band energies, 2 runs (28 atoms, 36 k-points): 18 s (bands at 43 k-points) and 19 s (bands at 65 k-points) on 16 vCPUs (Intel Xeon).", "r²SCAN single point with band energies (28 atoms, 36 k-points, bands at 23 k-points): 50 s on 4 vCPUs (Intel Xeon).", "r²SCAN+SOC single point with band energies (28 atoms, 36 k-points, with a search for the band edges over many further k-points): 84 s on 16 vCPUs (Intel Xeon).", "Together these used 49 vCPU-minutes.", "Of these, the runs added for a hybrid functional (methods run: HSE06) used 9.3 vCPU-minutes.", "Of these, the runs added for a study of the band edges with spin–orbit coupling (methods run: r²SCAN, r²SCAN+SOC) used 40 vCPU-minutes.", "A calculation may also rest on runs that weren't added for it."]}}